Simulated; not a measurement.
{"formula": "NaYPuCl6", "space_group": "P-31c", "property": "electric field gradients and quadrupole couplings", "method": {"name": "r²SCAN+U (U = 1 eV on Pu)", "program": "dft", "known_error": "In our tests on 74 crystals, none a known magnet or with a U, 83 quadrupole couplings lay typically 10% from the measured ones, but small ones can be far off, and in four salts with nearly degenerate d orbitals Fe's Mössbauer splittings were mostly 1.6 to 3 times too large."}, "notes": ["The gradients are for atoms at rest. Vzz is the tensor's principal value of largest size. A coupling is the size of eQVzz/h, for the isotope's tabulated quadrupole moment Q (Stone, IAEA, INDC(NDS)-0833, 2021).", "Spin–orbit coupling is left out, which can move the gradients at and beside Pu. In our tests it moved some heavy elements' by next to nothing, and Bi's in Bi₂Se₃ by over half.", "The gradients are those of the magnetic state, whose order, uneven filling of the orbitals or slight distortion can give a site a gradient or an asymmetry that the structure's symmetry forbids. Where it makes a site's atoms differ, the largest is given. An NQR line leaves out the hyperfine field of that order, which would split it.", "The remaining notes are on the crystal's structure and ground state.", "The ground state's two gaps alone don't show whether spin–orbit coupling has inverted the bands.", "With spin–orbit coupling a gap in r²SCAN+U is usually too narrow, unless the bands are inverted, so it needn't be nearer the real one than the gap without.", "r²SCAN+U can choose the wrong magnetic order, or give one to a crystal that really has none."], "caution": "The crystal's structure or ground state is in some doubt; see the notes after the results.", "structure": {"cell": {"a": 6.948, "c": 12.38}, "sites": [["Na", "2c", "1/3", "2/3", 0.25], ["Y", "2d", "2/3", "1/3", 0.25], ["Pu", "2b", 0, 0, 0], ["Cl", "12i", 0.0149, 0.3558, 0.6292]], "relaxed_in": "r²SCAN+U (U = 1 eV on Pu)", "starting_structure": "a calculated one from the Alexandria database"}, "values": {"sites": {"Na": {"Vzz_1e21_V_per_m2": 0.101, "asymmetry": 0.0, "isotope": "23Na", "quadrupole_coupling_size_MHz": 0.254, "highest_NQR_line_MHz": 0.127}, "Y": {"Vzz_1e21_V_per_m2": 0.64, "asymmetry": 0.0}, "Pu": {"Vzz_1e21_V_per_m2": null}, "Cl": {"Vzz_1e21_V_per_m2": 4.72, "asymmetry": 0.79, "Vzz_axis": "at 23° to its shortest bond (to Y)", "isotope": "35Cl", "quadrupole_coupling_size_MHz": 9.33, "highest_NQR_line_MHz": 5.12}}}, "ground_state": {"method": "r²SCAN+U", "program": "dft", "energy_above_hull_meV_per_atom": 21, "magnetic_order": "ferromagnetic", "kind_of_order_is_decided_in_this_method": false}, "notes_on_the_results": {"notes": ["In 10²¹ V/m², Vzz comes out as +4.52 (asymmetry 0.00) at Pu. That isn't given as a value, since the f shell may be partly filled, and this calculation can't be relied on for which of its orbitals are filled.", "By Löwdin's projections, Cl's p orbital along the axis of Vzz holds 1.77 electrons, and the two across it 1.87 each on average. These counts move charge from anions to cations, so they compare only between sites with like neighbours, and to about 0.03 electron. In our tests an imbalance of under 0.2 electron followed the gradient poorly.", "The remaining notes are on the crystal's structure and ground state.", "The ground state's moments on plutonium are the spins alone, without the orbital moments that spin–orbit coupling brings. The real moments on plutonium, and their order, may be quite different, or they may vanish.", "The magnetic order is undecided, since the lowest states are too close to rank with confidence.", "The gap depends on the order: in r²SCAN+U and on the same k-points, another state, with opposed spins and no net moment, has a gap that is 0.07 eV wider.", "The electrons with a U may settle in several states, and this is the lowest that a search found in this cell."]}, "run_times": {"this_property": ["r²SCAN+U single point with electric field gradients (18 atoms, 96 k-points, spin-polarised): 63 s on 16 vCPUs (Intel Xeon).", "r²SCAN+U single point (18 atoms, 96 k-points, spin-polarised): 44 s on 16 vCPUs (Intel Xeon).", "Together these used 29 vCPU-minutes."]}}